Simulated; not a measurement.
{"formula": "CaSc2Zn9", "space_group": "R-3m", "property": "electric field gradients and quadrupole couplings", "method": {"name": "r²SCAN", "program": "dft", "known_error": "In our tests on 74 crystals, 83 quadrupole couplings of various elements lay typically 10% from the measured ones, and within 25% four times in five, though small ones can be far off."}, "notes": ["The gradients are for atoms at rest. Vzz is the tensor's principal value of largest size. A coupling is the size of eQVzz/h, for the isotope's tabulated quadrupole moment Q (Stone, IAEA, INDC(NDS)-0833, 2021). A site's number counts its element's sites in the structure's order."], "caution": "Some of these results are doubtful; see the notes after them.", "values": {"sites": {"Ca": {"Vzz_1e21_V_per_m2": 0.76, "asymmetry": 0.0, "isotope": "43Ca", "quadrupole_coupling_size_MHz": 0.751, "highest_NQR_line_MHz": 0.161}, "Sc": {"Vzz_1e21_V_per_m2": 0.8, "asymmetry": 0.0, "Vzz_axis": "along c", "isotope": "45Sc", "quadrupole_coupling_size_MHz": 4.28, "highest_NQR_line_MHz": 0.917}, "Zn1": {"Vzz_1e21_V_per_m2": 1.75, "asymmetry": 0.0, "isotope": "67Zn", "quadrupole_coupling_size_MHz": 5.16, "highest_NQR_line_MHz": 1.55}, "Zn2": {"Vzz_1e21_V_per_m2": -2.92, "asymmetry": 0.0, "isotope": "67Zn", "quadrupole_coupling_size_MHz": 8.62, "highest_NQR_line_MHz": 2.59}, "Zn3": {"Vzz_1e21_V_per_m2": 1.46, "asymmetry": 0.7, "isotope": "67Zn", "quadrupole_coupling_size_MHz": 4.31, "highest_NQR_line_MHz": 1.2}}}, "structure": {"cell": {"a": 5.276, "c": 24.994}, "sites": [["Ca", "3a", 0, 0, 0], ["Sc", "6c", 0, 0, 0.1455], ["Zn", "3b", 0, 0, 0.5], ["Zn", "6c", 0, 0, 0.3351], ["Zn", "18h", 0.1629, 0.8371, 0.2484]], "relaxed_in": "r²SCAN", "starting_structure": "a calculated one from the Alexandria database"}, "ground_state": {"method": "r²SCAN", "program": "dft", "energy_above_hull_meV_per_atom": 0, "magnetic_order": "none"}, "notes_on_the_results": {"notes": ["At Ca, Zn1, Zn2 and Zn3, a coarser mesh of k-points may change the gradient by up to a quarter, or by 0.04 × 10²¹ V/m² where it is small."]}, "run_times": {"this_property": ["r²SCAN single point with electric field gradients (12 atoms, 1,323 k-points): 16 s on 16 vCPUs (AMD EPYC).", "r²SCAN single point with electric field gradients (12 atoms, 500 k-points): 23 s on 4 vCPUs (AMD EPYC).", "Together these used 5.8 vCPU-minutes."]}}